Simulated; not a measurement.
{"formula": "Co8N", "space_group": "Fm-3m", "property": "relaxed structure and formation energy", "method": {"name": "r²SCAN", "program": "dft", "known_error": "On magnetic metals in our tests, it missed measured formation enthalpies by 0.08 eV per atom and volumes by 2% on average. Its competing phases and elements may have used one too. Put on one zero, their energies agreed within 0.13 meV per atom in nine of ten, but about one magnetic run in fifty ended in another state."}, "notes": ["A learned potential took the relaxation's first steps, and DFT finished it. No distortion of lower symmetry was looked for, except any that an order of spins or orbitals brings, so the crystal may be unstable against one.", "The hull is built from a list of measured and predicted phases of these elements, in the same method. Most of those were relaxed by a learned potential and then loosely by DFT, which in a few left the potential's cell as it was.", "In our tests the cohesive energies of 22 transition metals missed by 0.4 eV per atom on average, and a compound carries its elements' errors in proportion.", "The states at the Fermi level are averaged over about 0.1 eV.", "A label such as Co1 counts that element's sites, in the structure's order.", "Our list of phases has no other structure of this formula, so none was compared.", "r²SCAN can give a metal moments that are too large, or that the real one lacks, and can choose the wrong order.", "r²SCAN puts the magnetic metals Cr, Fe and Co too low in energy beside many of their compounds, so this crystal's energy above the hull may be too high."], "values": {"formation_energy_eV_per_atom": 0.084, "energy_above_hull_meV_per_atom": 86, "cohesive_energy_eV_per_atom": 4.65, "band_gap_eV": 0.0, "states_at_fermi_level_per_eV_per_atom": 0.77, "unenhanced_sommerfeld_coefficient_mJ_per_K2_per_mol_of_atoms": 1.82, "density_g_per_cm3": 8.75, "volume_Å3_per_atom": 10.24, "magnetic_order": "ferromagnetic", "kind_of_order_is_decided_in_this_method": true, "net_moment_μB_per_formula_unit": 13.44, "dimensions_of_bonding": 3, "is_polar": false, "nearest_neighbours_Å": {"Co–N": 1.88, "Co–Co": 2.42}, "neighbours": {"Co1": "12 Co at 2.54 Å [cuboctahedron]", "Co2": "1 N at 1.88 Å and 12 Co (4 at 2.42, 4 at 2.54 and 4 at 2.65 Å)", "N": "6 Co at 1.88 Å [NCo₆ octahedron]"}, "lowest_mixture_of_other_formulas": [{"formula": "Co", "share_of_atoms": 0.889}, {"formula": "N2", "space_group": "Pa-3", "share_of_atoms": 0.111, "formation_energy_eV_per_atom": -0.016, "structure_is_from": "the Materials Project"}], "energy_above_that_mixture_meV_per_atom": 86}, "structure": {"cell": {"a": 7.171}, "sites": [["Co", "8c", 0.25, 0.25, 0.25], ["Co", "24e", 0.2617, 0, 0], ["N", "4a", 0, 0, 0]], "relaxed_in": "r²SCAN", "before_relaxation": {"source": "a calculated one from the Open Quantum Materials Database", "space_group": "Fm-3m", "cell": {"a": 7.19}, "sites": [["Co", "8c", 0.25, 0.25, 0.25], ["Co", "24e", 0.26, 0, 0], ["N", "4a", 0, 0, 0]]}}, "notes_on_the_results": {"notes": ["The formation energy is relative to ferromagnetic fcc Co (lower in r²SCAN than its usual form) and N₂ molecules.", "The relaxed crystal is itself among the listed phases, one built by analogy with a form of Fe₈N."]}, "run_times": {"relaxation_and_ground_state": ["The learned potential PET-OMat, first guess at the structure, which DFT may not use (9 atoms): 11 s on 4 vCPUs (AMD EPYC).", "r²SCAN single point, 14 runs: from 3 s (9 atoms, 8×8×8 k-mesh, light settings) to 43 s (9 atoms, 8×8×8 k-mesh, spin-polarised, light settings) on 4 vCPUs, summing to 4.5 min.", "r²SCAN single point (18 atoms, 256 k-points, spin-polarised, light settings): 9 s on 16 vCPUs (AMD EPYC).", "r²SCAN relaxation (9 atoms, 432 k-points, spin-polarised, 6 steps): 12 s on 4 vCPUs (AMD EPYC).", "r²SCAN relaxation, 2 runs (18 atoms, 242 k-points, spin-polarised): 12 s (7 steps) and 15 s (8 steps) on 16 vCPUs (AMD EPYC).", "r²SCAN single point (9 atoms, 8×8×8 k-mesh, spin-polarised, light settings): 42 s on one H100 GPU.", "r²SCAN single point (9 atoms, 8×8×8 k-mesh, spin-polarised, light settings): 63 s on 4 vCPUs (AMD EPYC).", "r²SCAN single point (18 atoms, 256 k-points, spin-polarised, light settings): 3.1 min on 16 vCPUs (Intel Xeon).", "r²SCAN single point, with its SCF unconverged (18 atoms, 256 k-points, spin-polarised, light settings): 7.8 min on 4 vCPUs (Intel Xeon 6975P-C).", "r²SCAN relaxation (9 atoms, 432 k-points, spin-polarised, 2 steps): 72 s on 4 vCPUs (Intel Xeon Platinum 8488C).", "r²SCAN single point with band energies (9 atoms, 1,024 k-points, bands at 96 k-points, spin-polarised): 17 s on 16 vCPUs (Intel Xeon).", "Together these used 2.1 vCPU-hours and 42 s of an H100."]}}